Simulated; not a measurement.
{"formula": "CuHgNiF6", "space_group": "P4_2nm", "property": "Bader charges", "method": {"name": "r²SCAN+U (U = 3 eV on Cu and 2.4 eV on Ni), with Bader's analysis of the density", "program": "our DFT code", "known_error": "In our tests on over 100 crystals, our DFT code's and VASP's mean charges of an element differed by 0.01 e in the median, and by about 0.3 e at most, in perchlorates, where our DFT code's match a calculation with all the electrons."}, "notes": ["A Bader charge is not an oxidation state: in a salt it's usually smaller, and in an alloy it also counts how the atoms share the space.", "Our own script averages the atoms' charges, and gives any maximum of the density on a bond between two like atoms of a non-metal or metalloid to those atoms.", "The values leave out spin–orbit coupling.", "The remaining notes are on the crystal's structure and ground state.", "In our tests on five chlorides and bromides, the gap in r²SCAN with a U was up to 1.5 eV too narrow. We have tested no fluoride, whose gap may be several eV too narrow.", "r²SCAN+U can choose the wrong magnetic order, or give one to a crystal that really has none.", "Where Cu is beyond divalent, the gap and the moments can be false: r²SCAN with a U gave both to LaCuO₃, whose films are paramagnetic metals (Wang et al., arXiv:2504.07369, 2025)."], "caution": "The crystal's structure or ground state is in some doubt; see the notes after the results.", "values": {"mean_charges_e": {"Cu": 1.47, "Hg": 1.36, "Ni": 1.52, "F": -0.72}, "mean_basin_volumes_Å3": {"Cu": 9.1, "Hg": 17.8, "Ni": 9.0, "F": 13.2}}, "structure": {"cell": {"a": 4.811, "c": 9.962}, "sites": [["Cu", "2a", 0, 0, 0], ["Hg", "2a", 0, 0, 0.3288], ["Ni", "2a", 0, 0, 0.66], ["F", "4c", 0.1781, 0.1781, 0.8237], ["F", "4c", 0.2132, 0.2132, 0.1463], ["F", "4c", 0.218, 0.218, 0.5134]], "relaxed_in": "r²SCAN+U (U = 3 eV on Cu and 2.4 eV on Ni)", "starting_structure": "a calculated one from the Alexandria database"}, "ground_state": {"method": "r²SCAN+U", "program": "our DFT code", "energy_above_hull_meV_per_atom": 53, "magnetic_order": "ferrimagnetic", "kind_of_order_is_decided_in_this_method": false}, "notes_on_the_results": {"notes": ["The remaining notes are on the crystal's structure and ground state.", "The magnetic order is undecided, since the lowest states are too close to rank with confidence."]}, "run_times": {"this_property": ["Our DFT code, r²SCAN+U single point with Bader charges (18 atoms, 192 k-points, spin-polarised): 25 s on 16 vCPUs (AMD EPYC)."]}}